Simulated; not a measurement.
{"formula": "SrPt2", "space_group": "Fd-3m", "property": "vacancy", "of": {"defect": "Pt vacancy", "charge": 0}, "method": {"name": "r²SCAN supercell, relaxed in a fixed cell", "program": "dft", "known_error": "In 25 pure metals the vacancy's energy was 0.3 eV from the measured one on average and up to 1.1 eV off; no alloy or metallic compound was checked, and of magnetic compounds only two oxides, whose O vacancies were 0.3 and 0.9 eV too high."}, "notes": ["It is in a supercell of 48 atoms that repeats every 11.1 Å.", "In the compound the chemical potential of Pt is at most its element's, and wherever it is lower, the vacancy costs less by as much.", "The values leave out spin–orbit coupling."], "values": {"formation_energy_with_its_atom_put_in_its_element_eV": 2.14, "the_same_with_no_atom_moved_eV": 2.25, "element_as": "fcc Pt (space group Fm-3m)", "change_of_net_moment_muB": 0.0}, "structure": {"origin_choice": 2, "cell": {"a": 7.821}, "sites": [["Sr", "8a", 0.125, 0.125, 0.125], ["Pt", "16d", 0.5, 0.5, 0.5]], "relaxed_in": "r²SCAN", "starting_structure": "a calculated one from the Materials Project"}, "ground_state": {"method": "r²SCAN", "program": "dft", "energy_above_hull_meV_per_atom": 0, "magnetic_order": "none"}, "notes_on_the_results": {"notes": ["Relaxing moves the nearest atoms: 6 Pt by 0.02 Å outwards; 6 Sr by 0.04 Å inwards.", "A learned potential (PET-OMat) gave DFT its first guess, and found no other low minimum by pushing the atoms around this vacancy."]}, "run_times": {"this_property": ["The learned potential PET-OMat, relaxations of a supercell with a vacancy (47 atoms, 1 defect position): 25 s on 16 vCPUs (Intel Xeon).", "r²SCAN relaxation in a fixed cell, 2 runs (16 k-points): 16 s (48 atoms, 3 steps) and 17 s (47 atoms, 4 steps) on 16 vCPUs (AMD EPYC).", "r²SCAN single point, 3 runs (47 atoms): from 23 s (16 k-points, spin-polarised) to 78 s (6×6×6 k-mesh) on 16 vCPUs (AMD EPYC), summing to 2.1 min.", "r²SCAN single point, 3 runs: from 4 s (6 atoms, 128 k-points) to 43 s (47 atoms, 16 k-points) on 4 vCPUs (AMD EPYC), summing to 55 s.", "Together these used 53 vCPU-minutes.", "Its runs, timed or not, include those on the perfect crystal, but not any shared ones behind its element's energy."]}}